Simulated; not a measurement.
{"formula": "C7H9Br4NTi", "space_group": "Aea2", "property": "band gap under pressure", "method": {"name": "r²SCAN+rVV10, from cells of slightly less and more volume with the shape and atoms relaxed, at 0 K", "program": "dft", "known_error": "In our tests of r²SCAN on nine mostly stiff crystals without moments, the gap's dE/d ln V was on average 1.0 eV from the measured one and its dE/dP 7 meV per GPa, though a soft crystal's error per GPa can be many times that."}, "notes": ["Its molecules, chains or layers are only weakly bound to one another, so the modulus, and any slope per GPa, is rough.", "The remaining notes are on the crystal's structure and ground state.", "In a crystal of molecules, the gap in r²SCAN+rVV10 was typically 35 to 45% narrower than by G₀W₀ in our tests."], "caution": "Some of these results are doubtful; see the notes after them.", "values": {"gap_slope_with_pressure_meV_per_GPa": -35.7, "gap_slope_with_log_volume_eV": 0.37, "least_direct_gap_slope_with_log_volume_eV": 0.3, "hydrostatic_bulk_modulus_GPa": 10.3}, "structure": {"cell": {"a": 10.966, "b": 11.601, "c": 9.777}, "sites": [["N", "4a", 0, 0, 0], ["H", "4a", 0, 0, 0.3927], ["H", "8b", 0.0542, 0.2197, 0.9175], ["H", "8b", 0.1052, 0.1565, 0.262], ["H", "8b", 0.1574, 0.2427, 0.0531], ["H", "8b", 0.1921, 0.1408, 0.9244], ["Ti", "4a", 0, 0, 0.7779], ["C", "4a", 0, 0, 0.2819], ["C", "8b", 0.0572, 0.0856, 0.0682], ["C", "8b", 0.0584, 0.0869, 0.2101], ["C", "8b", 0.1185, 0.1772, 0.9864], ["Br", "8b", 0.0946, 0.133, 0.6283], ["Br", "8b", 0.1852, 0.3869, 0.3175]], "relaxed_in": "r²SCAN+rVV10", "starting_structure": "a measured one from the Crystallography Open Database"}, "ground_state": {"method": "r²SCAN+rVV10", "program": "dft", "energy_above_hull_meV_per_atom": 111, "band_gap_eV": 2.43, "magnetic_order": "none"}, "notes_on_the_results": {"notes": ["With 2% less and more volume (steps of 0.02 in ln V), and the shape and atoms relaxed, the pressure changes by +0.22 and −0.19 GPa, which is a bulk modulus of 10.3 GPa. Each 1% of volume changes a by 0.45%, b by 0.27% and c by 0.29%.", "The r²SCAN+rVV10 gap changes by −7 meV when squeezed and by +8 meV when stretched, so dE/d ln V is 0.37 eV and dE/dP is −35.7 meV per GPa.", "The least direct gap changes by −5 meV when squeezed and by +7 meV when stretched, so its dE/d ln V is 0.30 eV and its dE/dP is −29.3 meV per GPa.", "Its elastic constants didn't settle whether the structure is mechanically stable, and these results are for it with its symmetry kept.", "A slope of under 1 eV in the volume is within the method's error, so even its sign is unsure.", "The remaining notes are on the crystal's structure and ground state.", "The crystal's relaxation began in space group C2 with 44 atoms in the primitive cell, and ended within 0.03 Å of the higher symmetry of space group Aea2."]}, "run_times": {"this_property": ["r²SCAN+rVV10 relaxation in a fixed cell, 9 runs (44 atoms, 72 k-points): from 38 s (1 step) to 2.4 min (6 steps) on 16 vCPUs (Intel Xeon), summing to 12 min.", "r²SCAN+rVV10 single point with band energies, 3 runs (44 atoms, bands at 14 k-points): from 13 s (16 k-points) to 17 s (18 k-points) on 16 vCPUs (Intel Xeon), summing to 46 s.", "Together these used 3.5 vCPU-hours."]}}